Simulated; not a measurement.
{"formula": "Mg3NiO4", "space_group": "Cmmm", "property": "magnetic ordering temperature, exchange couplings and magnons", "method": {"name": "r²SCAN+U (U = 2.4 eV on Ni) fit to collinear orders' energies, with a classical Monte Carlo", "program": "The DFT code and UppASD 6.0.2", "known_error": "On oxides and fluorides with a U it was mostly too low, and came within a quarter of the measured ordering temperature for 7 of 9 in our first test but only 1 of 11 in a second, where it gave 0.1 to 2 times the measured one, and it was far too high for a ferromagnetic iodide."}, "notes": ["These values belong to the calculated collinear order, which may well not be the real one, and another order would have others.", "The couplings are from the energies of collinear orders, with the relaxed crystal held. 18 runs were made, in cells of up to 32 atoms. The k-meshes have 30 to 70 points.", "The model leaves out anisotropy, which can hold a collinear order against a small gain.", "The Curie–Weiss temperature is much rougher than an ordering temperature, and can have the wrong sign where couplings compete.", "A coupling's neighbours are the number of such pairs that an atom of its first site has, on average.", "With the same couplings, quantum spins S would have mean-field and Curie–Weiss temperatures (S + 1)/S times as large as these classical ones.", "With a U the couplings and magnons may still be too strong. Classical spins order too low, which can hide that in the temperature.", "The remaining notes are on the crystal's structure and ground state.", "In our tests on oxides of divalent Mn or Ni, the gap in r²SCAN with a U was mostly too narrow, by up to 1.8 eV.", "r²SCAN+U can choose the wrong magnetic order, or give one to a crystal that really has none."], "caution": "Some of these results are doubtful; see the notes after them.", "values": {"neel_temperature_K": null, "mean_field_temperature_K": null, "curie_weiss_temperature_K": 0.24, "model_keeps_the_order": false, "magnon_bandwidth_meV": null, "mean_spins_with_what_they_induce_μB": {"Ni": 2.0}, "chief_couplings": [{"pair": "Ni–Ni", "distance_Å": 2.97, "neighbours": 2, "spins": "parallel", "J_meV": 2.6}, {"pair": "Ni–Ni", "distance_Å": 5.14, "neighbours": 4, "spins": "opposed", "J_meV": 0.06}, {"pair": "Ni–Ni", "distance_Å": 5.94, "neighbours": 12, "spins": "67% opposed", "J_meV": -0.43}, {"pair": "Ni–Ni", "distance_Å": 6.63, "neighbours": 4, "spins": "parallel", "J_meV": -0.05}]}, "structure": {"cell": {"a": 5.927, "b": 8.39, "c": 2.973}, "sites": [["Mg", "2a", 0, 0, 0], ["Mg", "4f", 0.25, 0.25, 0.5], ["Ni", "2b", 0.5, 0, 0], ["O", "4h", 0.2478, 0, 0.5], ["O", "4i", 0, 0.2484, 0]], "relaxed_in": "r²SCAN+U (U = 2.4 eV on Ni)", "starting_structure": "a calculated one from the Open Quantum Materials Database"}, "ground_state": {"method": "r²SCAN+U", "program": "dft", "energy_above_hull_meV_per_atom": 8, "magnetic_order": "antiferromagnetic"}, "notes_on_the_results": {"notes": ["They are fitted to E = −Σ J e·e over pairs of unit vectors, so a positive J favours parallel spins. There are 6 couplings, out to 6.6 Å, which take in those of longer bonds. The fit misses the energies by 0.02 meV per spin, where those energies span 8.5 meV per spin.", "All of one atom's couplings add up to: Ni +6.53 meV. In such a sum each counts as positive where it favours this order. In the model, parallel spins lie 3.2 meV per spin above this order, with the structure held.", "Cooled in UppASD, the model ends in a spiral or canted state, 0.08 meV per spin below this order. That gain is 2.5% of the cooled state's energy. In that state the Ni–Ni pairs at 5.94 Å that are opposed in this order have a mean cosine of −0.71, and the Ni–Ni pairs at 5.94 Å that are parallel in this order have a mean cosine of +0.50.", "In a classical Monte Carlo (UppASD) the cooled state orders at 13 K, against 26 K in mean field. Since that state isn't the collinear order that was calculated, neither of its temperatures is given as a value.", "The remaining notes are on the crystal's structure and ground state.", "The crystal lies 8 meV per atom above another structure of this formula, one from the Materials Project in space group Pm-3m."]}, "run_times": {"this_property": ["r²SCAN+U single point, 16 runs (spin-polarised): from 7 s (16 atoms, 70 k-points) to 19 s (32 atoms, 36 k-points) on 4 vCPUs (AMD EPYC), summing to 3.7 min.", "r²SCAN+U single point, 2 runs (32 atoms, 32 k-points, spin-polarised): 6 to 8 s each on 16 vCPUs (AMD EPYC).", "UppASD, classical Heisenberg Monte Carlo temperature scan with the model's ground state (2 spins and 22 couplings per cell, supercells of some thousands of spins): 18 s on 16 vCPUs (Intel Xeon).", "Together these used 23 vCPU-minutes."]}}